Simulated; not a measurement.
{"formula": "BaCoO3", "space_group": "P6_3/mmc", "property": "Raman spectrum", "method": {"name": "harmonic modes at Γ, from force constants by displacements in r²SCAN+U", "program": "The DFT code, with our own scripts for the modes and their symmetries", "known_error": "In our tests on 11 magnets with a gap, ten of them with a U, half of 62 measured Raman lines were met within 1.2%, and nine in ten within 3.8%."}, "notes": ["Only a few kinds of bond are examined in naming a mode's motion, so it may also stretch others.", "The magnetic order has less symmetry than the atoms, and the modes are averaged over its domains, so any splitting that it causes is left out.", "Scattering by magnons is left out.", "The remaining notes are on the crystal's structure and ground state.", "In our tests on oxides, the gap in r²SCAN with a U missed measured ones by 0.5 eV on average, and was about as often too wide as too narrow.", "r²SCAN+U can choose the wrong magnetic order, or give one to a crystal that really has none."], "caution": "Some of these results are doubtful; see the notes after them.", "structure": {"cell": {"a": 5.668, "c": 4.76}, "sites": [["Ba", "2c", "1/3", "2/3", 0.25], ["Co", "2a", 0, 0, 0], ["O", "6h", 0.8523, 0.7046, 0.25]], "relaxed_in": "r²SCAN+U (U = 2.3 eV on Co)", "starting_structure": "a calculated one from the Materials Project"}, "values": {"lines_allowed_by_symmetry": 5, "strongest_line_cm-1": null, "strongest_line_percent_of_area": null, "strongest_line_efficiency_1e-9_per_cm_per_sr": null, "total_efficiency_1e-9_per_cm_per_sr": null, "lines": [{"frequency_cm-1": 115, "symmetry": "E2g", "kinetic_energy_and_motion": "Ba 99%"}, {"frequency_cm-1": 206, "symmetry": "E1g", "kinetic_energy_and_motion": "O 100%; stretches Co–O"}, {"frequency_cm-1": 340, "symmetry": "E2g", "kinetic_energy_and_motion": "O 99%"}, {"frequency_cm-1": 495, "symmetry": "E2g", "kinetic_energy_and_motion": "O 100%; stretches Co–O"}, {"frequency_cm-1": 654, "symmetry": "A1g", "kinetic_energy_and_motion": "O 100%; stretches Co–O"}], "optical_modes_by_where_symmetry_allows_them": {"Raman": "A1g + E1g + 3E2g", "infrared": "2A2u + 3E1u", "neither Raman nor infrared": "A2g + 2B1g + B1u + 2B2u + 2E2u"}}, "ground_state": {"method": "r²SCAN+U", "program": "dft", "energy_above_hull_meV_per_atom": 0, "magnetic_order": "ferromagnetic", "kind_of_order_is_decided_in_this_method": false}, "notes_on_the_results": {"notes": ["In frozen waves, with the same functional and other k-points, the mode nearest to the one at 206 cm⁻¹ lies at 169, so that frequency is doubtful.", "The lines' areas aren't calculated. The DFT code gives a magnet's only in a GGA, and in PBEsol without a U this one has no gap, or almost none.", "Its harmonic spectrum, by frozen waves, has a mode of 213i cm⁻¹ at M, so the crystal may distort at 0 K, and all of this is for the undistorted structure.", "The remaining notes are on the crystal's structure and ground state.", "The magnetic order is undecided, since the lowest states are too close to rank with confidence.", "The gap depends on the order: in r²SCAN+U and on the same k-points, another state, with opposed spins and no net moment, has a gap that is 0.05 eV wider."]}, "run_times": {"this_property": ["r²SCAN+U finite-difference Γ-point phonons with their ground state, 2 runs (10 atoms, spin-polarised): 2.4 min (192 k-points) and 6.9 min (672 k-points) on 16 vCPUs (AMD EPYC).", "PBEsol single point (10 atoms, 72 k-points, spin-polarised): 10 s on 4 vCPUs (AMD EPYC).", "Together these used 2.5 vCPU-hours."]}}